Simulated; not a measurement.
{"formula": "C14H10N4", "space_group": "P2_1/c", "property": "band gap", "method": {"name": "HSE06, without phonons or spin–orbit coupling, but for the values that name the coupling", "program": "dft", "known_error": "In our tests on crystals of molecules or rare-gas atoms, HSE06's gap was 2 to 4.6 eV narrower than our G₀W₀'s and 3.8 narrower than one measured band gap, though 0.3 above one edge of absorption."}, "notes": ["Coordinates of k are in the reciprocal axes of the conventional cell."], "values": {"band_gap_eV": 5.12, "gap_type": "indirect", "valence_top_at": "zone-boundary point k = (0.5, 0, 0)", "conduction_bottom_at": "Γ", "least_direct_gap_eV": 5.17, "least_direct_gap_at": "Γ", "band_gap_with_spin_orbit_eV": 5.12}, "structure": {"cell": {"a": 8.627, "b": 8.172, "c": 8.087, "beta": 107.78}, "sites": [["C", "4e", 0.0623, 0.0754, 0.1621], ["C", "4e", 0.1008, 0.5921, 0.4343], ["C", "4e", 0.1226, 0.165, 0.3335], ["C", "4e", 0.1655, 0.5185, 0.5959], ["C", "4e", 0.1811, 0.0577, 0.4829], ["C", "4e", 0.3436, 0.5377, 0.6987], ["C", "4e", 0.4349, 0.6331, 0.6099], ["H", "4e", 0.0236, 0.2382, 0.3529], ["H", "4e", 0.1795, 0.6631, 0.3802], ["H", "4e", 0.2222, 0.2489, 0.3352], ["H", "4e", 0.3589, 0.5967, 0.8246], ["H", "4e", 0.4033, 0.0818, 0.2283], ["N", "4e", 0.2275, 0.5283, 0.1012], ["N", "4e", 0.5057, 0.7093, 0.5368]], "relaxed_in": "r²SCAN+rVV10", "starting_structure": "a measured one from the Crystallography Open Database"}, "ground_state": {"method": "r²SCAN+rVV10", "program": "dft", "energy_above_hull_meV_per_atom": 277, "band_gap_eV": 4.31, "magnetic_order": "none"}, "notes_on_the_results": {"notes": ["Spin–orbit coupling doesn't change the gap in r²SCAN on this structure, and so is taken not to change HSE06's.", "The remaining notes are on the crystal's structure and ground state.", "Its volume ends 5% smaller than in the measured structure from which it began. The calculation leaves out thermal and zero-point expansion."]}, "run_times": {"this_property": ["HSE06 single point with band energies (56 atoms, 12 k-points, bands at 6 k-points): 12 s on 16 vCPUs (AMD EPYC).", "r²SCAN single point, 2 runs (56 atoms): 6 s (72 k-points) and 11 s (3×3×3 k-mesh) on 16 vCPUs.", "r²SCAN single point with band energies, 2 runs (56 atoms, 3×3×3 k-mesh): 8 s (bands at 56 k-points) and 10 s (bands at 20 k-points) on 16 vCPUs.", "r²SCAN+SOC single point with band energies (56 atoms, 3×3×3 k-mesh, with a search for the band edges over many further k-points): 58 s on 16 vCPUs (Intel Xeon).", "Together these used 28 vCPU-minutes.", "Of these, the runs added for a study of the band edges with spin–orbit coupling (methods run: r²SCAN, r²SCAN+SOC) used 25 vCPU-minutes.", "A calculation may also rest on runs that weren't added for it."]}}